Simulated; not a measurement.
{"formula": "PbTe", "space_group": "Fm-3m", "property": "infrared spectrum", "method": {"name": "r²SCAN+rVV10, from the harmonic vibrations at Γ and the Born charges, with the response to a field in r²SCAN", "program": "dft", "known_error": "In our tests of r²SCAN on 200 measured infrared and Raman lines of 41 crystals, half of the frequencies were within 1.6% and nine in ten within 7%, soft ones worst, but no intensity was compared with a measurement."}, "notes": ["By symmetry, the optical modes are T1u, seen in infrared spectra alone.", "The lines are at their harmonic, transverse frequencies. Stability away from Γ wasn't calculated. Intensities are areas, averaged over directions and for a mole of the formula as it's written. A relative one has the largest as 100. Only the main shares of the kinetic energy are given.", "The remaining notes are on the crystal's structure and ground state.", "The ground state's two gaps alone don't show whether spin–orbit coupling has inverted the bands.", "Without spin–orbit coupling, the gap in r²SCAN+rVV10 of a compound of Pb, Bi or Po can be far wider than the real one, as it is in PbTe and Bi₂Te₃.", "With spin–orbit coupling a gap in r²SCAN+rVV10 is usually too narrow, unless the bands are inverted, so it needn't be nearer the real one than the gap without."], "caution": "Some of these results are doubtful; see the notes after them.", "structure": {"cell": {"a": 6.492}, "sites": [["Pb", "4a", 0, 0, 0], ["Te", "4b", 0.5, 0.5, 0.5]], "relaxed_in": "r²SCAN+rVV10", "starting_structure": "a measured one from the Crystallography Open Database"}, "values": {"infrared_active_lines": 1, "strongest_line_cm-1": 35, "its_intensity_km_per_mol": 1233, "total_intensity_km_per_mol": 1233, "highest_polar_longitudinal_frequency_cm-1": 119, "lines": [{"frequency_cm-1": 35, "symmetry": "T1u", "relative_intensity": 100, "raman_active": false, "kinetic_energy": "Te 62%, Pb 38%"}]}, "measured": ["The measured highest zone-centre phonon that isn't an LO mode is 31.7 cm⁻¹, a transverse optical mode, at 300 K (quoted by Zhang et al., Physical Review B, 2009).", "A measured frequency includes anharmonicity, which a harmonic one leaves out, and a mode that the measurement doesn't see can lie higher.", "Measured: zone-centre LO phonon 110 cm⁻¹.", "Measured: zone-centre LO phonon 114 cm⁻¹ (NaCl type, 300 K).", "Measured: zone-centre LO phonon 112 cm⁻¹."], "ground_state": {"method": "r²SCAN+rVV10", "program": "dft", "energy_above_hull_meV_per_atom": 0, "magnetic_order": "none"}, "notes_on_the_results": {"notes": ["The Born charges, as means over directions and each element's atoms, are 5.77 for Pb and −5.77 for Te. A flat surface's strongest phonon polariton, at which the permittivity is −1, lies at 117 cm⁻¹.", "Spin–orbit coupling more than halves the gap in r²SCAN+rVV10, so these values, which leave it out, may be far off."]}, "run_times": {"this_property": ["r²SCAN+rVV10 finite-difference Γ-point phonons with their ground state (2 atoms, 7×7×7 k-mesh): 39 s on 4 vCPUs (Intel Xeon).", "r²SCAN+rVV10 finite-difference Γ-point phonons with their ground state (2 atoms, 11×11×11 k-mesh): 8 s on 16 vCPUs (Intel Xeon).", "r²SCAN DFPT permittivity and Born charges with their ground state (2 atoms, 7×7×7 k-mesh, 12×12×12 k-mesh for the field's response in a reduced basis): 47 s on 4 vCPUs (Intel Xeon).", "Together these used 7.9 vCPU-minutes."]}}